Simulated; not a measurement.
{"formula": "Na2NpF8", "space_group": "I4/mmm", "property": "band gap", "method": {"name": "HSE06, without phonons or spin–orbit coupling", "program": "dft", "known_error": "We have no test on such magnets, and in our tests on four magnetic dioxides of actinides HSE06 missed the measured gap by 0.3 eV on average."}, "notes": ["Spin–orbit coupling, which is left out, splits a partly filled f shell, and may change this gap markedly.", "Coordinates of k are in the reciprocal axes of the conventional cell.", "The remaining notes are on the crystal's structure and ground state.", "A partly filled 5f shell has several states in r²SCAN, and a calculation can end in one that is up to 0.1 eV per atom above the lowest, with another gap and another ranking of the magnetic orders.", "The ground state's moments on neptunium are the spins alone, without the orbital moments that spin–orbit coupling brings. The real moments on neptunium, and their order, may be quite different, or they may vanish.", "r²SCAN puts the filled 5f levels of neptunium too high and the empty ones too low, so the real gap may be much wider than r²SCAN's, as it was by 1.5 to 2 eV in our tests of three dioxides.", "r²SCAN can choose the wrong magnetic order, or give one to a crystal that really has none."], "caution": "The crystal's structure or ground state is in some doubt; see the notes after the results.", "structure": {"cell": {"a": 5.502, "c": 10.39}, "sites": [["Na", "4d", 0, 0.5, 0.25], ["Np", "2a", 0, 0, 0], ["F", "16m", 0.2209, 0.2209, 0.1183]], "relaxed_in": "r²SCAN", "starting_structure": "a guess, made by putting other elements into another crystal's structure, and relaxing or resizing it with learned potentials"}, "values": {"band_gap_eV": 3.22, "gap_type": "direct", "valence_top_at": "zone-boundary point k = (0.5, 0.5, 0)", "conduction_bottom_at": "zone-boundary point k = (0.5, 0.5, 0)", "least_direct_gap_eV": 3.22, "band_gap_with_spin_orbit_eV": null}, "ground_state": {"method": "r²SCAN", "program": "dft", "energy_above_hull_meV_per_atom": 29, "band_gap_eV": 0.84, "band_gap_with_spin_orbit_eV": 0.63, "magnetic_order": "ferromagnetic", "kind_of_order_is_decided_in_this_method": false}, "notes_on_the_results": {"notes": ["Both edges belong to the majority spin.", "The conduction bands are as low at the zone-boundary point k = (0.5, 0, 0.5), to within 0.01 eV.", "HSE06 with spin–orbit coupling isn't set up here for magnets. The change that the coupling makes in r²SCAN would leave a gap of 3.01 eV, but what it does to this partly filled shell there needn't hold in HSE06.", "The remaining notes are on the crystal's structure and ground state.", "The magnetic order is undecided, since the lowest states are too close to rank with confidence."]}, "run_times": {"this_property": ["HSE06 single point with band energies, 2 runs (11 atoms, 75 k-points, bands at 4 k-points, spin-polarised): 70 to 82 s each on 16 vCPUs (Intel Xeon).", "PBEsol+U single point, 2 runs (11 atoms, 16 k-points, spin-polarised): 5 to 9 s each on 4 vCPUs (Intel Xeon).", "PBEsol+U search for the lowest filling of the orbitals (11 atoms, 16 k-points, spin-polarised, light settings): 54 s on 4 vCPUs (Intel Xeon).", "Together these used 45 vCPU-minutes."]}}